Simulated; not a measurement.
{"formula": "TiTaNb2Mo", "space_group": "P2_1/m", "property": "plasma frequency and Fermi velocity", "method": {"name": "r²SCAN", "program": "The DFT code and BoltzTraP2 26.3.1", "known_error": "In our tests on 28 metals, its plasma frequencies missed the measured ones by 13% in the median and were mostly too high, most of all in the magnets Fe and FeSn, at 1.7 and 2.6 times the measured."}, "notes": ["BoltzTraP2 interpolated the bands from 6627 irreducible k-points. The sums over the Fermi surface are at 300 K, without spin–orbit coupling. The plasma frequency is Drude's, unscreened. All electrons are taken to have one mean free path λ, which isn't calculated. Correlations that make electrons heavier are left out."], "values": {"plasma_frequency_eV": 4.46, "rms_fermi_velocity_1e5_m_per_s": 3.6, "resistivity_times_mean_free_path_1e-16_ohm_m2": 9.83, "lowest_plasma_frequency_eV": 4.19, "highest_plasma_frequency_eV": 4.71, "resistivity_times_mean_free_path_along_best_axis_1e-16_ohm_m2": 8.84, "resistivity_times_mean_free_path_along_worst_axis_1e-16_ohm_m2": 11.1}, "structure": {"cell": {"a": 5.388, "b": 4.581, "c": 7.132, "beta": 101.96}, "sites": [["Ti", "2e", 0.1274, 0.25, 0.0607], ["Ta", "2e", 0.5482, 0.25, 0.8586], ["Nb", "2e", 0.3611, 0.25, 0.4449], ["Nb", "2e", 0.9583, 0.25, 0.6506], ["Mo", "2e", 0.7424, 0.25, 0.247]], "relaxed_in": "r²SCAN", "starting_structure": "a calculated one from the Alexandria database"}, "ground_state": {"method": "r²SCAN", "program": "dft", "energy_above_hull_meV_per_atom": 23, "magnetic_order": "none"}, "notes_on_the_results": {"notes": ["The plasma frequency is 4.71 eV along b, 4.46 along a and 4.19 normal to the ab plane, with a root mean square of 4.46. On their own k-mesh, these sums have 1.01 states per eV and atom at the Fermi level.", "The resistivity times λ is 8.84 × 10⁻¹⁶ Ω m² along b, 9.81 at 6° from the normal to the bc plane and 11.1 at 6° from c, with a harmonic mean of 9.83."]}, "run_times": {"this_property": ["r²SCAN single point with band energies, 14 runs (10 atoms, 240 k-points): from 12 s (bands at 124 k-points) to 37 s (bands at 1,325 k-points) on 16 vCPUs (AMD EPYC), summing to 5.9 min.", "BoltzTraP2, band interpolation and Boltzmann transport, 4 runs (10 atoms, 10 bands): from 4 s (124 irreducible k-points) to 34 s (2,507 irreducible k-points) on 4 vCPUs (AMD EPYC), summing to 50 s.", "BoltzTraP2, band interpolation and Boltzmann transport (10 atoms, 10 bands, 6,627 irreducible k-points): 2.2 min on 32 vCPUs (AMD EPYC).", "Together these used 2.8 vCPU-hours."]}}